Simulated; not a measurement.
{"formula": "Hf2Fe3Ru", "space_group": "P6_3/mmc", "property": "Mössbauer parameters", "of": {"nucleus": "99Ru"}, "method": {"name": "r²SCAN", "program": "dft", "known_error": "In our tests its isomer shifts missed 11 measured ones by 0.06 mm/s on average, of a range of 1.9."}, "notes": ["The parameters are for atoms at rest. Velocities are for the γ ray of 89.4 keV. The coupling is eQVzz, for the excited level's tabulated quadrupole moment Q of +231 mb (Stone, IAEA, INDC(NDS)-0833, 2021).", "The hyperfine field rests on the calculated magnetic order, leaves out its orbital and dipolar parts, which can be as large, and isn't given as a value. In our tests on two oxides, with parallel spins, it was 0.9 and 2.9 times the measured one.", "The isomer shift is against Ru metal, from the density at the nucleus by a straight line that is fitted to the measured shifts of 11 sites. Four of those are complex ions, which we calculated in salts of our own choice. We haven't compared this nucleus's calculated couplings with measured ones.", "Spin–orbit coupling is left out, which can move the gradients at and beside Hf. In our tests it moved some heavy elements' by next to nothing, and Bi's in Bi₂Se₃ by over half.", "The gradients are those of the magnetic state, whose order, uneven filling of the orbitals or slight distortion can give a site a gradient or an asymmetry that the structure's symmetry forbids.", "The remaining notes are on the crystal's structure and ground state.", "r²SCAN puts the magnetic metals Cr, Fe and Co too low in energy beside many of their compounds, so one that has been made can seem unstable, most of all where that element is among its competing phases.", "r²SCAN can give a metal moments that are too large, or that the real one lacks, and can choose the wrong order."], "values": {"sites": {"Ru": {"isomer_shift_mm_per_s": 0.16, "quadrupole_coupling_mm_per_s": -0.39, "Vzz_1e21_V_per_m2": -5.0, "asymmetry": 0, "Vzz_axis": "along c", "contact_hyperfine_field_T": null}}}, "structure": {"cell": {"a": 4.979, "c": 8.347}, "sites": [["Hf", "4f", "1/3", "2/3", 0.0625], ["Fe", "6h", 0.8296, 0.6592, 0.25], ["Ru", "2a", 0, 0, 0]], "relaxed_in": "r²SCAN", "starting_structure": "a calculated one from the Alexandria database"}, "ground_state": {"method": "r²SCAN", "program": "dft", "energy_above_hull_meV_per_atom": 110, "magnetic_order": "ferromagnetic"}, "notes_on_the_results": {"notes": ["At Ru the calculation gives a contact hyperfine field of −40.2 T, counted as positive along the crystal's net spin moment.", "By Löwdin's projections, Ru's d orbitals hold 7.44 electrons, and dxy + dx²−y² − (dxz + dyz)/2 − dz² is +0.04, with z along the axis of Vzz. These counts move charge from anions to cations, so they compare only between sites with like neighbours, and to about 0.03 electron. A positive imbalance makes Vzz more positive, but uneven p orbitals, which aren't counted, often outweigh it."]}, "run_times": {"this_property": ["r²SCAN single point with electric field gradients, 2 runs (12 atoms, spin-polarised): 43 s (600 k-points) and 84 s (1,352 k-points) on 16 vCPUs (Intel Xeon).", "r²SCAN single point (12 atoms, 600 k-points, spin-polarised): 46 s on 16 vCPUs (Intel Xeon).", "Together these used 46 vCPU-minutes."]}}